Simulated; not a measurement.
{"material": "ErSb on ZnO(000-1)", "family": "contacts to zinc oxide and gallium oxide", "design": {"semiconductor": "ZnO", "face": "(000-1)", "contact": "ErSb"}, "name": "ErSb on ZnO(000-1)", "semiconductor": "ZnO", "semiconductor_face": "(000-1)", "contact": "ErSb", "contact_structure": "rock salt", "contact_space_group": "Fm-3m", "spin": "none, so any magnetic order is left out", "terminating_element": null, "segregated_element": null, "method": "Periodic cells of alternating semiconductor and contact, each with two interfaces and its own orientation of the contact, which takes the strain. The learned potential PET-MAD chose each cell's endings and arrangement. Our DFT code then relaxed all but the semiconductor's middle in r²SCAN (PAW, 480 eV). That build's own runs of the bulk crystals set its energies and levels against tables of the crystals' lattices, energies of formation and HSE06 band edges. A barrier joins r²SCAN's Fermi level to the bulk's HSE06 band edges through the electrostatic potential in that middle, with spin–orbit coupling in the valence edge. It is the named face's, and the interface energy is the mean of that face's and the opposite one's. The interface energy is against the bulk semiconductor and the strained contact, whose strain energy is the learned potential's, at the chemical potentials given, which are in the middle of any range that is left free, and against the pure element for any added atoms. That with no reservoir has each cell at the potentials that favour it least, of those that the two crystals allow. A relaxation has settled once its forces are under 0.12 eV/Å and the next step promises under 0.03 eV, or once they are under 0.35 eV/Å and two steps have gained under 0.03 eV.", "check_against_measurements": {"summary": "This method failed its comparison with measurements on such contacts. Against published electron barriers of 28 contacts on ZnO and β-Ga₂O₃, it was 0.57 eV off (root mean square), and 0.28 eV too low on average. The difference between two contacts was 0.75 eV off, which is worse than the 0.25 eV of predicting none, as it makes barriers vary with the metal far more than measured ones do. Compounds and interface energies are unchecked. That comparison came before the search was made to favour stoichiometric faces, and a rerun of most of its cases was still worse than predicting none. The calculated gaps of ZnO and β-Ga₂O₃ are only 2.50 and 4.19 eV, against a measured 3.35 (as quoted in Allen's thesis, University of Canterbury, 2008) and 4.88 (as quoted by Mock et al., Physical Review B 96, 245205, 2017), so hole barriers are probably too low. So these values are this method's, and aren't known to be a real contact's.", "properties": {}}, "notes": ["on this polar face the barrier is rough, as the potential's slope in the semiconductor's middle is followed in a straight line to the face", "the 4f electrons of Er are held in the core, as for a trivalent atom", "every interface is clean and at 0 K; the search lets the outer 3 to 4 Å of each crystal mix, which for a reactive metal can take up most or all of the contact, as that may be only 11 Å thick", "the search is short and can miss the lowest arrangement, and the barriers have no image lowering or band bending", "the k-mesh is shifted to leave out the zone's centre, so states at a band's very edge aren't sampled; a negative barrier means that the Fermi level lies in the band, and its size is rough", "VASP supplied the band edges' small steps from the k-mesh to the true extrema, and the spin–orbit shift", "the learned potential was given Y in place of Er", "the search could add or remove outer atoms, so the element that meets the contact needn't be the one that usually ends this face"], "caution": "Some of these results are doubtful; see the notes after them.", "electron_barrier_eV": null, "hole_barrier_eV": null, "hse06_band_gap_eV": 2.5, "interface_energy_J_per_m2": -2.36, "interface_energy_with_no_reservoir_J_per_m2": 0.12, "values_are": "means over the cells", "cells_without_a_result": 0, "barrier_standard_error_eV": null, "barrier_standard_error_is": null, "chemical_potentials_against_the_elements_eV": {"Zn": -1.64, "O": -1.64, "Er": -1.32, "Sb": -1.32}, "cells": [{"contact_face": "(111)", "contact_strains_percent": [-1.2, -1.2], "area_angstrom2": 63.6, "formula": "Er21O72Sb16Zn64", "electron_barrier_eV": null, "hole_barrier_eV": null, "interface_energy_J_per_m2": -2.36, "rough_electron_barrier_at_the_opposite_face_eV": null, "k_mesh": [4, 4, 1], "largest_force_eV_per_angstrom": 0.098, "relaxation_settled": true, "thickest_mixed_layer_angstrom": 2.4, "contact_atoms": 37, "contact_atoms_over_3.6_angstrom_from_the_semiconductors": 20, "structure_from_the_learned_potential": {"lattice_angstrom": [[6.478, 5.61, 0.0], [-8.097, 2.805, 0.0], [-0.593, -0.416, 41.9]], "species": ["Sb", "Sb", "Sb", "Sb", "Zn", "Er", "Er", "Er", "Er", "O", "O", "O", "O", "O", "O", "O", "Er", "Zn", "Zn", "O", "Zn", "Zn", "Zn", "Zn", "O", "O", "O", "O", "O", "O", "Zn", "Zn", "Zn", "Zn", "Zn", "Zn", "Zn", "O", "O", "O", "O", "O", "O", "O", "Zn", "Zn", "Zn", "Zn", "Zn", "Zn", "Zn", "Zn", "O", "O", "O", "O", "O", "O", "O", "Zn", "Zn", "Zn", "Zn", "Zn", "Zn", "Zn", "O", "O", "O", "O", "O", "O", "O", "Zn", "Zn", "Zn", "Zn", "Zn", "Zn", "Zn", "O", "O", "O", "O", "O", "O", "O", "Zn", "Zn", "Zn", "Zn", "Zn", "Zn", "Zn", "O", "O", "O", "O", "O", "O", "O", "Zn", "Zn", "Zn", "Zn", "Zn", "Zn", "Zn", "O", "O", "O", "O", "O", "O", "O", "Zn", "Zn", "Zn", "Zn", "Zn", "Zn", "Zn", "O", "O", "O", "O", "O", "O", "O", "Zn", "Zn", "Zn", "Zn", "Zn", "Zn", "Zn", "O", "O", "O", "O", "O", "O", "Er", "O", "O", "Er", "Er", "Er", "O", "Sb", "Sb", "Sb", "Sb", "Er", "Er", "Er", "Er", "Sb", "Sb", "Sb", "Sb", "Er", "Er", "Er", "Er", "Sb", "Sb", "Sb", "Sb", "Er", "Er", "Er", "Er"], "cartesian_positions_angstrom": [[0.056, 2.216, -16.15], [3.249, 5.054, -16.202], [-0.797, 6.601, -16.083], [-4.001, 3.746, -15.992], [1.715, 3.795, -14.47], [-1.39, 4.047, -14.223], [-6.46, 3.526, -13.912], [-3.607, 1.37, -13.83], [-3.106, 7.051, -13.761], [0.476, 4.924, -13.53], [2.166, 2.536, -13.01], [-2.025, 2.466, -12.952], [3.515, 5.305, -12.673], [-1.469, 8.062, -12.688], [-2.282, 5.41, -12.644], [-5.2, 2.197, -12.639], [-0.183, 6.198, -12.024], [1.689, 2.846, -11.158], [-1.666, 2.739, -11.076], [-0.015, 3.799, -10.774], [-3.159, 5.523, -10.839], [3.229, 5.52, -10.791], [-4.859, 2.802, -10.78], [-0.069, 0.099, -10.782], [-6.488, 3.792, -10.238], [-3.227, 3.66, -10.189], [3.3, 3.624, -10.202], [1.508, 6.398, -10.15], [-1.672, 0.951, -10.143], [-1.501, 6.491, -10.067], [0.01, 5.128, -9.484], [-6.472, 3.789, -8.264], [3.239, 3.719, -8.237], [-3.228, 3.772, -8.214], [-1.632, 0.972, -8.183], [-1.724, 6.674, -8.088], [1.744, 6.638, -8.132], [0.007, 5.62, -7.58], [-4.865, 2.858, -7.571], [1.682, 2.79, -7.485], [3.257, 5.583, -7.559], [0.013, 0.094, -7.538], [-1.699, 2.796, -7.465], [-3.242, 5.616, -7.54], [-0.007, 3.625, -7.391], [-4.865, 2.819, -5.57], [-3.233, 5.617, -5.547], [-1.72, 2.765, -5.429], [0.01, 5.677, -5.444], [-0.004, 0.027, -5.54], [1.716, 2.756, -5.45], [3.244, 5.594, -5.559], [-6.476, 3.714, -4.918], [3.268, 3.755, -4.918], [-3.28, 3.768, -4.92], [-1.622, 6.565, -4.949], [-1.629, 0.912, -4.921], [0.001, 3.737, -5.057], [1.644, 6.562, -4.953], [-6.478, 3.74, -2.929], [3.239, 3.74, -2.929], [-3.239, 3.74, -2.929], [-1.619, 6.545, -2.929], [-1.619, 0.935, -2.929], [0.0, 3.74, -2.929], [1.619, 6.545, -2.929], [-4.858, 2.805, -2.296], [-3.239, 5.61, -2.296], [-1.619, 2.805, -2.296], [0.0, 5.61, -2.296], [0.0, 0.0, -2.296], [1.619, 2.805, -2.296], [3.239, 5.61, -2.296], [-4.858, 2.805, -0.316], [-3.239, 5.61, -0.316], [-1.619, 2.805, -0.316], [0.0, 5.61, -0.316], [0.0, 0.0, -0.316], [1.619, 2.805, -0.316], [3.239, 5.61, -0.316], [-6.478, 3.74, 0.316], [3.239, 3.74, 0.316], [-3.239, 3.74, 0.316], [-1.619, 6.545, 0.316], [-1.619, 0.935, 0.316], [0.0, 3.74, 0.316], [1.619, 6.545, 0.316], [-6.478, 3.74, 2.296], [3.239, 3.74, 2.296], [-3.239, 3.74, 2.296], [-1.619, 6.545, 2.296], [-1.619, 0.935, 2.296], [0.0, 3.74, 2.296], [1.619, 6.545, 2.296], [-4.858, 2.805, 2.929], [-3.239, 5.61, 2.929], [-1.619, 2.805, 2.929], [0.0, 5.61, 2.929], [0.0, 0.0, 2.929], [1.619, 2.805, 2.929], [3.239, 5.61, 2.929], [-4.88, 2.81, 4.897], [-3.249, 5.602, 4.907], [-1.608, 2.813, 4.913], [0.015, 5.583, 4.899], [0.003, 0.014, 4.916], [1.605, 2.784, 4.911], [3.244, 5.606, 4.919], [-6.475, 3.736, 5.593], [3.223, 3.726, 5.517], [-3.25, 3.724, 5.513], [-1.609, 6.537, 5.475], [-1.619, 0.946, 5.528], [0.011, 3.735, 5.582], [1.613, 6.553, 5.518], [-1.582, 6.528, 7.429], [1.599, 6.589, 7.483], [-3.273, 3.697, 7.481], [3.198, 3.669, 7.494], [-1.628, 0.979, 7.518], [0.048, 3.75, 7.58], [-6.483, 3.713, 7.596], [3.209, 5.582, 7.994], [-3.226, 5.581, 7.996], [6.432, 5.586, 8.072], [-1.622, 2.859, 8.136], [0.033, 5.638, 8.169], [1.619, 2.764, 8.27], [-4.844, 2.794, 8.269], [3.11, 5.501, 9.903], [-2.893, 5.733, 9.908], [-1.821, 8.081, 10.023], [-1.665, 2.974, 10.104], [-0.178, 5.827, 10.157], [-4.804, 2.78, 10.277], [1.664, 2.643, 10.286], [-1.779, 1.038, 10.483], [3.403, 3.688, 10.601], [-6.68, 3.398, 10.716], [0.007, 3.876, 10.74], [-3.262, 3.96, 10.926], [1.751, 6.49, 10.991], [-2.662, 1.011, 12.491], [1.905, 2.451, 12.527], [5.203, 4.985, 12.537], [-4.0, 5.75, 12.577], [-7.306, 3.215, 12.819], [0.422, 3.919, 12.864], [-0.796, 2.086, 13.126], [-4.514, 3.173, 14.655], [-1.299, 5.969, 14.669], [2.69, 4.761, 14.834], [-0.618, 1.903, 15.238], [2.059, 2.326, 16.522], [-2.287, 3.861, 16.66], [5.121, 4.95, 16.572], [1.042, 6.569, 16.579], [-3.822, 5.625, 18.57], [0.266, 4.185, 18.438], [-7.06, 2.846, 18.416], [-2.97, 1.388, 18.44], [-0.563, 1.88, 20.289], [-4.627, 3.238, 20.282], [2.655, 4.712, 20.305], [-1.338, 6.094, 20.28], [1.872, 2.35, 22.122], [-2.197, 3.743, 22.095], [5.099, 5.161, 22.135], [1.055, 6.547, 22.143], [-3.013, 1.454, 24.005], [-7.006, 2.804, 23.966], [0.184, 4.224, 23.974], [-3.762, 5.593, 23.972]]}, "structure_relaxed_in_r2scan": {"lattice_angstrom": [[6.478, 5.61, 0.0], [-8.097, 2.805, 0.0], [-0.61, -0.414, 41.711]], "species": ["Sb", "Sb", "Sb", "Sb", "Zn", "Er", "Er", "Er", "Er", "O", "O", "O", "O", "O", "O", "O", "Er", "Zn", "Zn", "O", "Zn", "Zn", "Zn", "Zn", "O", "O", "O", "O", "O", "O", "Zn", "Zn", "Zn", "Zn", "Zn", "Zn", "Zn", "O", "O", "O", "O", "O", "O", "O", "Zn", "Zn", "Zn", "Zn", "Zn", "Zn", "Zn", "Zn", "O", "O", "O", "O", "O", "O", "O", "Zn", "Zn", "Zn", "Zn", "Zn", "Zn", "Zn", "O", "O", "O", "O", "O", "O", "O", "Zn", "Zn", "Zn", "Zn", "Zn", "Zn", "Zn", "O", "O", "O", "O", "O", "O", "O", "Zn", "Zn", "Zn", "Zn", "Zn", "Zn", "Zn", "O", "O", "O", "O", "O", "O", "O", "Zn", "Zn", "Zn", "Zn", "Zn", "Zn", "Zn", "O", "O", "O", "O", "O", "O", "O", "Zn", "Zn", "Zn", "Zn", "Zn", "Zn", "Zn", "O", "O", "O", "O", "O", "O", "O", "Zn", "Zn", "Zn", "Zn", "Zn", "Zn", "Zn", "O", "O", "O", "O", "O", "O", "Er", "O", "O", "Er", "Er", "Er", "O", "Sb", "Sb", "Sb", "Sb", "Er", "Er", "Er", "Er", "Sb", "Sb", "Sb", "Sb", "Er", "Er", "Er", "Er", "Sb", "Sb", "Sb", "Sb", "Er", "Er", "Er", "Er"], "cartesian_positions_angstrom": [[0.055, 2.202, -16.096], [3.262, 5.036, -16.169], [-0.796, 6.605, -16.029], [-4.004, 3.715, -15.98], [1.686, 3.788, -14.456], [-1.424, 4.062, -14.195], [-6.418, 3.518, -13.902], [-3.594, 1.372, -13.826], [-3.076, 7.096, -13.758], [0.428, 4.868, -13.478], [2.185, 2.513, -13.014], [-2.072, 2.502, -12.948], [3.539, 5.325, -12.692], [-1.444, 8.077, -12.706], [-2.287, 5.45, -12.67], [-5.203, 2.158, -12.665], [-0.198, 6.212, -12.053], [1.691, 2.854, -11.175], [-1.657, 2.741, -11.077], [-0.015, 3.801, -10.782], [-3.162, 5.518, -10.867], [3.229, 5.522, -10.811], [-4.863, 2.791, -10.799], [-0.062, 0.1, -10.791], [-6.482, 3.792, -10.255], [-3.234, 3.659, -10.209], [3.307, 3.627, -10.221], [1.499, 6.398, -10.188], [-1.666, 0.951, -10.158], [-1.498, 6.494, -10.104], [0.006, 5.145, -9.51], [-6.468, 3.79, -8.285], [3.24, 3.72, -8.258], [-3.228, 3.777, -8.236], [-1.629, 0.976, -8.2], [-1.724, 6.677, -8.113], [1.748, 6.636, -8.155], [0.009, 5.624, -7.598], [-4.862, 2.856, -7.582], [1.687, 2.788, -7.487], [3.26, 5.582, -7.569], [0.016, 0.097, -7.547], [-1.702, 2.797, -7.466], [-3.239, 5.62, -7.549], [-0.004, 3.622, -7.422], [-4.866, 2.814, -5.584], [-3.231, 5.614, -5.56], [-1.722, 2.763, -5.438], [0.01, 5.67, -5.46], [-0.001, 0.026, -5.553], [1.717, 2.753, -5.459], [3.245, 5.59, -5.573], [-6.474, 3.709, -4.909], [3.271, 3.751, -4.908], [-3.283, 3.765, -4.911], [-1.62, 6.561, -4.942], [-1.629, 0.907, -4.913], [0.001, 3.73, -5.04], [1.645, 6.557, -4.945], [-6.478, 3.74, -2.929], [3.239, 3.74, -2.929], [-3.239, 3.74, -2.929], [-1.619, 6.545, -2.929], [-1.619, 0.935, -2.929], [0.0, 3.74, -2.929], [1.619, 6.545, -2.929], [-4.858, 2.805, -2.296], [-3.239, 5.61, -2.296], [-1.619, 2.805, -2.296], [0.0, 5.61, -2.296], [0.0, 0.0, -2.296], [1.619, 2.805, -2.296], [3.239, 5.61, -2.296], [-4.858, 2.805, -0.316], [-3.239, 5.61, -0.316], [-1.619, 2.805, -0.316], [0.0, 5.61, -0.316], [0.0, 0.0, -0.316], [1.619, 2.805, -0.316], [3.239, 5.61, -0.316], [-6.478, 3.74, 0.316], [3.239, 3.74, 0.316], [-3.239, 3.74, 0.316], [-1.619, 6.545, 0.316], [-1.619, 0.935, 0.316], [0.0, 3.74, 0.316], [1.619, 6.545, 0.316], [-6.478, 3.74, 2.296], [3.239, 3.74, 2.296], [-3.239, 3.74, 2.296], [-1.619, 6.545, 2.296], [-1.619, 0.935, 2.296], [0.0, 3.74, 2.296], [1.619, 6.545, 2.296], [-4.858, 2.805, 2.929], [-3.239, 5.61, 2.929], [-1.619, 2.805, 2.929], [0.0, 5.61, 2.929], [0.0, 0.0, 2.929], [1.619, 2.805, 2.929], [3.239, 5.61, 2.929], [-4.876, 2.813, 4.905], [-3.248, 5.604, 4.918], [-1.607, 2.815, 4.922], [0.016, 5.586, 4.909], [0.006, 0.016, 4.927], [1.606, 2.786, 4.919], [3.243, 5.608, 4.93], [-6.471, 3.738, 5.595], [3.222, 3.727, 5.519], [-3.247, 3.726, 5.517], [-1.607, 6.538, 5.472], [-1.618, 0.948, 5.529], [0.012, 3.736, 5.583], [1.614, 6.558, 5.518], [-1.58, 6.532, 7.436], [1.6, 6.597, 7.495], [-3.269, 3.705, 7.497], [3.196, 3.673, 7.509], [-1.625, 0.987, 7.531], [0.049, 3.748, 7.593], [-6.475, 3.72, 7.612], [3.212, 5.588, 7.993], [-3.224, 5.591, 7.999], [6.439, 5.591, 8.069], [-1.621, 2.863, 8.155], [0.033, 5.637, 8.167], [1.619, 2.767, 8.291], [-4.839, 2.801, 8.276], [3.13, 5.505, 9.909], [-2.864, 5.745, 9.919], [-1.816, 8.082, 10.036], [-1.665, 2.992, 10.137], [-0.134, 5.826, 10.17], [-4.799, 2.791, 10.305], [1.669, 2.651, 10.322], [-1.765, 1.049, 10.499], [3.423, 3.687, 10.606], [-6.683, 3.394, 10.746], [0.012, 3.892, 10.785], [-3.272, 3.997, 10.935], [1.784, 6.498, 10.972], [-2.622, 0.966, 12.487], [1.899, 2.466, 12.53], [5.22, 4.974, 12.553], [-4.01, 5.747, 12.556], [-7.313, 3.243, 12.819], [0.403, 3.884, 12.897], [-0.795, 2.063, 13.129], [-4.538, 3.177, 14.653], [-1.31, 5.992, 14.689], [2.698, 4.736, 14.853], [-0.647, 1.91, 15.249], [2.028, 2.316, 16.55], [-2.309, 3.882, 16.636], [5.118, 4.961, 16.598], [1.041, 6.564, 16.549], [-3.833, 5.619, 18.535], [0.249, 4.186, 18.392], [-7.042, 2.813, 18.4], [-2.98, 1.397, 18.404], [-0.566, 1.869, 20.209], [-4.624, 3.243, 20.241], [2.652, 4.707, 20.242], [-1.358, 6.079, 20.239], [1.861, 2.353, 22.042], [-2.192, 3.726, 22.029], [5.091, 5.153, 22.048], [1.046, 6.536, 22.058], [-3.022, 1.432, 23.876], [-7.024, 2.804, 23.832], [0.18, 4.217, 23.875], [-3.771, 5.58, 23.859]]}}], "notes_on_the_results": {"known_limit": "This design's search didn't favour stoichiometric faces.", "why_null": "Values of electron_barrier_eV, hole_barrier_eV, barrier_standard_error_eV, barrier_standard_error_is and rough_electron_barrier_at_the_opposite_face_eV that aren't known to be sound are left out.", "notes": ["in cell 1 one or more of the contact's atoms have at least four O neighbours, as in their oxide, which the mixed layer's thickness can miss; the barrier is that of this reacted interface", "in cell 1 the two interfaces together hold much more O than the semiconductor's formula gives, as the search could add and remove atoms; a real contact with less O to draw on could have another barrier", "in its cell the two crystals have mixed, so the interface isn't abrupt: the barrier there is that of the mixed layer found, and not of the contact's own crystal and face, and the interface energy includes the heat of that reaction, as far as this thin cell and short search let it go", "the search could add or remove atoms at the chemical potentials given, as if from a reservoir, and the interface energy includes what that gained; had the two crystals been their only source, with pure elements left over, the same cells would give 0.12 J/m², or less if those elements reacted in turn", "the bulk lattices, and any relaxation that isn't's, with its printed forces, are from older builds, which hold a lanthanide's 4f shell in the core by other PAW files: pslibrary's, with an added f projector"]}, "run_times": ["structure search with the learned potential PET-MAD (173 atoms): 631 s on 16 vCPUs (AMD EPYC).", "r²SCAN relaxation in our DFT code (173 atoms): 122 s on 16 vCPUs (AMD EPYC).", "r²SCAN single point of a contact's cell in our DFT code (173 atoms): 245 s on 32 vCPUs (Intel Xeon).", "r²SCAN single point of the bulk semiconductor in our DFT code (4 atoms): 3 s on 16 vCPUs (AMD EPYC).", "r²SCAN single points of the bulk references in our DFT code, 6 runs (2 to 4 atoms): 3 to 8 s each on 8 vCPUs (AMD EPYC, Intel Xeon)."]}